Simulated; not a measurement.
{"formula": "Y6Au2Zn", "space_group": "Immm", "property": "optical response and colour of a metal", "method": {"name": "r²SCAN", "program": "dft", "known_error": "In our tests on 21 metals, its reflectance near 633 nm missed the measured one by 4 percentage points in the median, but by 19 to 28 in copper, TiN and AuAl₂, and in an earlier test by 38 in VN."}, "notes": ["The spectrum is that of independent particles, without local fields or spin–orbit coupling. The free electrons' damping isn't calculated, but taken as 0.1 eV. The transitions between bands are smeared by 0.1 eV, and their lifetimes, which would smooth peaks and dips, are left out.", "A reflectance is a flat surface's at normal incidence, and the colour is that of its mirror reflection in daylight. They and ε are means over polarisations. The film is free-standing and has that mean ε, and the sunlight is AM1.5G. The sphere is far smaller than the wavelength, and a value for a range is a mean over photon energy.", "r²SCAN puts the filled d bands of Au too high, so any transitions from them begin too low, in a true metal by some tenths of an eV.", "The lowest plasmon is taken as the first energy at which ε₁ rises through zero with an ε₂ under 2, or under 5 if that zero is sharp. The strongest peak of energy loss can lie far higher. Over 8 eV ε₁ often grazes zero, so the plasmon can be many eV wide, and another zero could have counted. Its energy hasn't been tested against measurement."], "structure": {"cell": {"a": 9.675, "b": 9.769, "c": 10.281}, "sites": [["Y", "8l", 0, 0.307, 0.2391], ["Y", "8m", 0.2107, 0, 0.1696], ["Y", "8n", 0.2791, 0.3224, 0], ["Au", "4g", 0, 0.1539, 0], ["Au", "4i", 0, 0, 0.3634], ["Zn", "2b", 0, 0.5, 0.5], ["Zn", "2d", 0.5, 0, 0.5]], "relaxed_in": "r²SCAN", "starting_structure": "a guess, made by putting other elements into a known structure and scaling its cell"}, "values": {"unscreened_plasma_energy_of_free_electrons_eV": 1.74, "least_unscreened_plasma_energy_over_polarisations_eV": 1.45, "polarisation_of_plasmon_and_onset": "along a", "lowest_plasmon_eV": 12.18, "interband_onset_eV": null, "reflectance_percent": {"450 nm": 51, "550 nm": 55, "633 nm": 59, "650 nm": 59}, "permittivity_at_633_nm": {"ε1": -5.9, "ε2": 17}, "interband_ε2": {"0.5 eV": 67, "0.75 eV": 51, "1 eV": 38, "1.25 eV": 29, "1.5 eV": 24, "2 eV": 16, "3 eV": 8.0, "5 eV": 5.2}, "plasmonic_quality_−ε1/ε2_at_633_nm": 0.35, "colour_CIELAB": {"L*": 79, "a*": 2, "b*": 4, "C*": 5}, "sunlight_absorbed_by_an_opaque_piece_percent": 42, "daylight_through_a_10_nm_film_percent": 31, "width_of_hyperbolic_range_eV": 0.0, "absorption_of_a_small_sphere_in_water_um2_per_um3": {"400 to 700 nm": 24, "700 to 1350 nm": 5.6}, "mean_interband_ε2_from_800_to_2500_nm": 40}, "ground_state": {"method": "r²SCAN", "program": "dft", "energy_above_hull_meV_per_atom": 76, "magnetic_order": "none"}, "notes_on_the_results": {"notes": ["The free electrons' plasma energy is 1.74 eV (2.0 along a, 1.4 along b and 1.8 along c). The plasmon is given for light polarised along a, where the crystal conducts best. That polarisation's ε₁ first rises through zero at 0.18 eV, but with an ε₂ of 153 that is too damped to count as a plasmon. The lowest zero that is sharp, or has little loss, is the plasmon at 12.18 eV.", "For light polarised along a, the ε₂ of the transitions between bands is already over 1 at 0.3 eV, the lowest energy that is looked at, so no onset is given. A clear window, in which it stays under 1 just above the plasmon, is looked for only where the plasmon lies under 5 eV.", "At 633 nm, by axis, ε is −4.1 + 17i along a, −3.6 + 16i along b and −10 + 18i along c. Depending on the polarisation, it reflects 56% along a, 55% along b and 65% along c, a contrast of 10 points.", "The absorption of a small sphere of it in water has no strong, clear peak between 0.5 and 5 eV, but rises to 60 μm² per μm³ by 5 eV. The sphere's plasmon needs ε₁ near −3.5 and a small ε₂.", "From 4.10 eV to 4.78 eV, ε₁ is negative for one polarisation and positive for another, and that is the widest of several such stretches. But to count as hyperbolic it has to be larger in size than ε₂ in both, and no such range is 0.05 eV wide. Within that stretch it comes nearest at 4.40 eV, where ε is 0.51 + 5.0i along a, −0.65 + 4.5i along b and −0.04 + 5.7i along c."]}, "run_times": {"this_property": ["r²SCAN single point with independent-particle optics (18 atoms, 5×5×5 k-mesh, 310 bands, k·p interpolation between the k-points): 1.7 min on 16 vCPUs (Intel Xeon)."]}}